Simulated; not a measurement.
{"formula": "Al8Ta6O27F", "space_group": "P1", "property": "electric field gradients and quadrupole couplings", "method": {"name": "r²SCAN", "program": "dft", "known_error": "In our tests on 74 crystals, none a known magnet or with a U, 83 quadrupole couplings lay typically 10% from the measured ones, but small ones can be far off, and in four salts with nearly degenerate d orbitals Fe's Mössbauer splittings were mostly 1.6 to 3 times too large."}, "notes": ["The gradients are for atoms at rest. Vzz is the tensor's principal value of largest size. A coupling is the size of eQVzz/h, for the isotope's tabulated quadrupole moment Q (Stone, IAEA, INDC(NDS)-0833, 2021). A site's number counts its element's sites in the structure's order.", "Spin–orbit coupling is left out, which can move the gradients at and beside Ta. In our tests it moved some heavy elements' by next to nothing, and Bi's in Bi₂Se₃ by over half.", "The gradients are those of the magnetic state, whose order, uneven filling of the orbitals or slight distortion can give a site a gradient or an asymmetry that the structure's symmetry forbids. Where it makes a site's atoms differ, the largest is given. An NQR line leaves out the hyperfine field of that order, which would split it.", "The remaining notes are on the crystal's structure and ground state.", "Where the moments lie on non-metals, the gap in r²SCAN can be far narrower than a hybrid functional's.", "r²SCAN can choose the wrong magnetic order, or give one to a crystal that really has none."], "caution": "Some of these results are doubtful; see the notes after them.", "structure": {"cell": {"a": 7.374, "b": 8.656, "c": 8.656, "alpha": 95.08, "beta": 115.21, "gamma": 115.21}, "sites": [["Al", "1a", 0, 0, 0], ["Al", "1a", 0.0468, 0.7689, 0.2303], ["Al", "1a", 0.182, 0.3651, 0.6435], ["Al", "1a", 0.4084, 0.7098, 0.2899], ["Al", "1a", 0.5037, 0.504, 0.5036], ["Al", "1a", 0.5516, 0.2736, 0.7345], ["Al", "1a", 0.677, 0.8607, 0.138], ["Al", "1a", 0.9079, 0.2102, 0.7894], ["Ta", "1a", 0.0678, 0.6542, 0.8416], ["Ta", "1a", 0.4056, 0.8163, 0.6786], ["Ta", "1a", 0.4929, 0.403, 0.0921], ["Ta", "1a", 0.5691, 0.153, 0.3421], ["Ta", "1a", 0.9071, 0.3163, 0.1797], ["Ta", "1a", 0.9938, 0.9048, 0.591], ["O", "1a", 0.0013, 0.1265, 0.6427], ["O", "1a", 0.046, 0.8789, 0.8419], ["O", "1a", 0.0612, 0.6969, 0.6089], ["O", "1a", 0.0877, 0.4394, 0.7832], ["O", "1a", 0.1432, 0.682, 0.0853], ["O", "1a", 0.1609, 0.227, 0.9936], ["O", "1a", 0.2359, 0.4744, 0.2947], ["O", "1a", 0.2323, 0.0089, 0.213], ["O", "1a", 0.3071, 0.796, 0.4244], ["O", "1a", 0.3428, 0.0308, 0.6919], ["O", "1a", 0.3835, 0.5829, 0.6375], ["O", "1a", 0.4175, 0.805, 0.915], ["O", "1a", 0.4421, 0.3715, 0.849], ["O", "1a", 0.4993, 0.6239, 0.1435], ["O", "1a", 0.5448, 0.3782, 0.3442], ["O", "1a", 0.562, 0.1966, 0.1105], ["O", "1a", 0.5886, 0.9383, 0.2827], ["O", "1a", 0.6415, 0.1837, 0.5856], ["O", "1a", 0.662, 0.7286, 0.4945], ["O", "1a", 0.729, 0.5065, 0.7135], ["O", "1a", 0.7337, 0.9756, 0.7918], ["O", "1a", 0.8092, 0.2973, 0.9259], ["O", "1a", 0.8175, 0.7858, 0.032], ["O", "1a", 0.8418, 0.5275, 0.1931], ["O", "1a", 0.8813, 0.0831, 0.1383], ["O", "1a", 0.9221, 0.3059, 0.4175], ["O", "1a", 0.9448, 0.871, 0.3504], ["F", "1a", 0.3075, 0.2763, 0.5227]], "relaxed_in": "r²SCAN", "starting_structure": "a calculated one from the Alexandria database"}, "values": {"sites": {"Al1": {"Vzz_1e21_V_per_m2": -0.99, "asymmetry": 0.49, "Vzz_axis": "at 19° to its shortest bond (to O)", "isotope": "27Al", "quadrupole_coupling_size_MHz": 3.5, "highest_NQR_line_MHz": 1.01}, "Al2": {"Vzz_1e21_V_per_m2": -0.99, "asymmetry": 0.61, "Vzz_axis": "at 21° to its shortest bond (to O)", "isotope": "27Al", "quadrupole_coupling_size_MHz": 3.5, "highest_NQR_line_MHz": 0.988}, "Al3": {"Vzz_1e21_V_per_m2": 1.02, "asymmetry": 0.63, "Vzz_axis": "at 27° to its shortest bond (to O)", "isotope": "27Al", "quadrupole_coupling_size_MHz": 3.61, "highest_NQR_line_MHz": 1.02}, "Al4": {"Vzz_1e21_V_per_m2": 0.48, "asymmetry": 0.16, "Vzz_axis": "at 51° to its shortest bond (to O)", "isotope": "27Al", "quadrupole_coupling_size_MHz": 1.72, "highest_NQR_line_MHz": 0.512}, "Al5": {"Vzz_1e21_V_per_m2": 1.06, "asymmetry": 0.65, "Vzz_axis": "at 27° to its shortest bond (to O)", "isotope": "27Al", "quadrupole_coupling_size_MHz": 3.76, "highest_NQR_line_MHz": 1.05}, "Al6": {"Vzz_1e21_V_per_m2": 1.04, "asymmetry": 0.55, "Vzz_axis": "at 27° to its shortest bond (to O)", "isotope": "27Al", "quadrupole_coupling_size_MHz": 3.68, "highest_NQR_line_MHz": 1.05}, "Al7": {"Vzz_1e21_V_per_m2": -0.97, "asymmetry": 0.56, "Vzz_axis": "at 21° to its shortest bond (to O)", "isotope": "27Al", "quadrupole_coupling_size_MHz": 3.42, "highest_NQR_line_MHz": 0.973}, "Al8": {"Vzz_1e21_V_per_m2": 0.49, "asymmetry": 0.17, "Vzz_axis": "at 54° to its shortest bond (to O)", "isotope": "27Al", "quadrupole_coupling_size_MHz": 1.74, "highest_NQR_line_MHz": 0.52}, "Ta1": {"Vzz_1e21_V_per_m2": -10.4, "asymmetry": 0.83, "isotope": "181Ta", "quadrupole_coupling_size_MHz": 801, "highest_NQR_line_MHz": 159}, "Ta2": {"Vzz_1e21_V_per_m2": -12.2, "asymmetry": 0.82, "isotope": "181Ta", "quadrupole_coupling_size_MHz": 936, "highest_NQR_line_MHz": 186}, "Ta3": {"Vzz_1e21_V_per_m2": -12.0, "asymmetry": 0.74, "isotope": "181Ta", "quadrupole_coupling_size_MHz": 920, "highest_NQR_line_MHz": 186}, "Ta4": {"Vzz_1e21_V_per_m2": -13.9, "asymmetry": 0.69, "isotope": "181Ta", "quadrupole_coupling_size_MHz": 1065, "highest_NQR_line_MHz": 217}, "Ta5": {"Vzz_1e21_V_per_m2": -12.1, "asymmetry": 0.7, "isotope": "181Ta", "quadrupole_coupling_size_MHz": 926, "highest_NQR_line_MHz": 188}, "Ta6": {"Vzz_1e21_V_per_m2": -12.2, "asymmetry": 0.78, "isotope": "181Ta", "quadrupole_coupling_size_MHz": 939, "highest_NQR_line_MHz": 188}, "O1": {"Vzz_1e21_V_per_m2": -3.72, "asymmetry": 0.1, "isotope": "17O", "quadrupole_coupling_size_MHz": 2.3, "highest_NQR_line_MHz": 0.69}, "O2": {"Vzz_1e21_V_per_m2": -3.46, "asymmetry": 0.71, "isotope": "17O", "quadrupole_coupling_size_MHz": 2.14, "highest_NQR_line_MHz": 0.594}, "O3": {"Vzz_1e21_V_per_m2": -1.81, "asymmetry": 0.05, "isotope": "17O", "quadrupole_coupling_size_MHz": 1.12, "highest_NQR_line_MHz": 0.335}, "O4": {"Vzz_1e21_V_per_m2": -4.24, "asymmetry": 0.3, "isotope": "17O", "quadrupole_coupling_size_MHz": 2.62, "highest_NQR_line_MHz": 0.774}, "O5": {"Vzz_1e21_V_per_m2": -3.47, "asymmetry": 0.18, "isotope": "17O", "quadrupole_coupling_size_MHz": 2.15, "highest_NQR_line_MHz": 0.641}, "O6": {"Vzz_1e21_V_per_m2": -4.18, "asymmetry": 0.3, "isotope": "17O", "quadrupole_coupling_size_MHz": 2.59, "highest_NQR_line_MHz": 0.763}, "O7": {"Vzz_1e21_V_per_m2": -3.7, "asymmetry": 0.1, "isotope": "17O", "quadrupole_coupling_size_MHz": 2.29, "highest_NQR_line_MHz": 0.687}, "O8": {"Vzz_1e21_V_per_m2": -4.91, "asymmetry": 0.55, "isotope": "17O", "quadrupole_coupling_size_MHz": 3.04, "highest_NQR_line_MHz": 0.866}, "O9": {"Vzz_1e21_V_per_m2": -4.15, "asymmetry": 0.3, "isotope": "17O", "quadrupole_coupling_size_MHz": 2.57, "highest_NQR_line_MHz": 0.758}, "O10": {"Vzz_1e21_V_per_m2": -3.28, "asymmetry": 0.92, "isotope": "17O", "quadrupole_coupling_size_MHz": 2.03, "highest_NQR_line_MHz": 0.544}, "O11": {"Vzz_1e21_V_per_m2": -4.07, "asymmetry": 0.12, "isotope": "17O", "quadrupole_coupling_size_MHz": 2.52, "highest_NQR_line_MHz": 0.753}, "O12": {"Vzz_1e21_V_per_m2": -3.19, "asymmetry": 0.79, "isotope": "17O", "quadrupole_coupling_size_MHz": 1.98, "highest_NQR_line_MHz": 0.541}, "O13": {"Vzz_1e21_V_per_m2": -4.12, "asymmetry": 0.12, "isotope": "17O", "quadrupole_coupling_size_MHz": 2.55, "highest_NQR_line_MHz": 0.763}, "O14": {"Vzz_1e21_V_per_m2": -3.47, "asymmetry": 0.18, "isotope": "17O", "quadrupole_coupling_size_MHz": 2.15, "highest_NQR_line_MHz": 0.641}, "O15": {"Vzz_1e21_V_per_m2": -3.22, "asymmetry": 0.92, "isotope": "17O", "quadrupole_coupling_size_MHz": 2.0, "highest_NQR_line_MHz": 0.535}, "O16": {"Vzz_1e21_V_per_m2": -1.76, "asymmetry": 0.04, "isotope": "17O", "quadrupole_coupling_size_MHz": 1.09, "highest_NQR_line_MHz": 0.326}, "O17": {"Vzz_1e21_V_per_m2": -4.19, "asymmetry": 0.28, "isotope": "17O", "quadrupole_coupling_size_MHz": 2.59, "highest_NQR_line_MHz": 0.766}, "O18": {"Vzz_1e21_V_per_m2": -3.72, "asymmetry": 0.1, "isotope": "17O", "quadrupole_coupling_size_MHz": 2.31, "highest_NQR_line_MHz": 0.69}, "O19": {"Vzz_1e21_V_per_m2": -4.25, "asymmetry": 0.29, "isotope": "17O", "quadrupole_coupling_size_MHz": 2.63, "highest_NQR_line_MHz": 0.777}, "O20": {"Vzz_1e21_V_per_m2": -4.05, "asymmetry": 0.09, "isotope": "17O", "quadrupole_coupling_size_MHz": 2.5, "highest_NQR_line_MHz": 0.75}, "O21": {"Vzz_1e21_V_per_m2": -3.5, "asymmetry": 0.17, "isotope": "17O", "quadrupole_coupling_size_MHz": 2.17, "highest_NQR_line_MHz": 0.646}, "O22": {"Vzz_1e21_V_per_m2": -4.27, "asymmetry": 0.28, "isotope": "17O", "quadrupole_coupling_size_MHz": 2.64, "highest_NQR_line_MHz": 0.781}, "O23": {"Vzz_1e21_V_per_m2": 17.5, "asymmetry": 0.0, "isotope": "17O", "quadrupole_coupling_size_MHz": 10.8, "highest_NQR_line_MHz": 3.25}, "O24": {"Vzz_1e21_V_per_m2": -3.42, "asymmetry": 0.69, "isotope": "17O", "quadrupole_coupling_size_MHz": 2.12, "highest_NQR_line_MHz": 0.59}, "O25": {"Vzz_1e21_V_per_m2": -4.93, "asymmetry": 0.56, "isotope": "17O", "quadrupole_coupling_size_MHz": 3.05, "highest_NQR_line_MHz": 0.869}, "O26": {"Vzz_1e21_V_per_m2": -3.48, "asymmetry": 0.83, "isotope": "17O", "quadrupole_coupling_size_MHz": 2.15, "highest_NQR_line_MHz": 0.585}, "O27": {"Vzz_1e21_V_per_m2": -4.88, "asymmetry": 0.56, "isotope": "17O", "quadrupole_coupling_size_MHz": 3.02, "highest_NQR_line_MHz": 0.86}, "F": {"Vzz_1e21_V_per_m2": -4.66, "asymmetry": 0.0}}}, "ground_state": {"method": "r²SCAN", "program": "dft", "energy_above_hull_meV_per_atom": 41, "magnetic_order": "ferromagnetic", "kind_of_order_is_decided_in_this_method": false}, "notes_on_the_results": {"notes": ["By Löwdin's projections, Al3's p orbital along the axis of Vzz holds 0.38 electrons, and the two across it 0.43 each on average; Al5's p orbital along the axis of Vzz holds 0.38 electrons, and the two across it 0.43 each on average; Al6's p orbital along the axis of Vzz holds 0.38 electrons, and the two across it 0.43 each on average. These counts move charge from anions to cations, so they compare only between sites with like neighbours, and to about 0.03 electron. In our tests an imbalance of under 0.2 electron followed the gradient poorly.", "Where the asymmetry is near 1, Vzz's sign and axis say little.", "The remaining notes are on the crystal's structure and ground state.", "The magnetic order is undecided, since the lowest states are too close to rank with confidence. The spins lie 7.4 Å or more apart and hardly couple, so they would be paramagnetic at all but the lowest temperatures.", "The ground state's band edges weren't searched for again with spin–orbit coupling, so its gap with that may be too wide."]}, "run_times": {"this_property": ["r²SCAN single point with electric field gradients (42 atoms, 100 k-points, spin-polarised): 1.7 min on 16 vCPUs (AMD EPYC).", "r²SCAN single point (42 atoms, 100 k-points, spin-polarised): 2.9 min on 16 vCPUs (AMD EPYC).", "Together these used 73 vCPU-minutes."]}}